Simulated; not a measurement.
{"fragment": "H", "formula": "H", "covered_by": "(Cp)*, 4 in the cell, or 2.5 a nm²", "abbreviations": {"Cp": "cyclopentadienyl, C5H5"}, "face": "Ru(0001)", "about": "Part of a network of reactions for the thermal atomic layer deposition of Ru on itself. The slab was cut from the crystal at rev-vdW-DF2's lattice (a = 2.711, c = 4.276 Å), and is 6.4 Å thick, with its lowest 50% of atoms held. In rev-vdW-DF2's tests of this slab with Cl, CO and an adatom, a finer k-mesh than the energies' moved an energy of adsorption by up to 0.01 eV (0.5%), a wider cell (where the site was the same) by 0.01 eV (0.6%), and more held layers by 0.07 eV (3.3%), where the percentages are of those energies' mean size.", "method": "Plane-wave PAW DFT in our DFT code. rev-vdW-DF2 made the structures and vibrations, from starts that learned potentials proposed, and r²SCAN+rVV10, optB88-vdW and RPBE are single points on those structures. optB88-vdW is close kin to rev-vdW-DF2, so their agreement shows little. RPBE has no dispersion, so it binds large fragments too weakly, to the slab and to each other. A star marks what is adsorbed. Energies are electronic, with no zero-point energy unless they say so. PET-MAD ran with D3 dispersion. The slab is Ru100, with its lowest 50 atoms held, in a cell of 1.59 nm² by 22.5 Å, with a dipole correction. Its k-mesh is 2×2 shifted for structures and 3×3 shifted for energies, which are extrapolated from a Gaussian smearing of 0.2 eV. Each energy had a search for lower electronic states. rev-vdW-DF2's also tested for a magnet, and the other methods have spin only where it found one. In a bond or a structure the slab's atoms are marked (s) and the layer's (l), and z is from the slab's highest atom under the layer alone. Atoms count as bonded within 1.22 times the sum of their covalent radii plus 0.1 Å, and hollows of different stacking aren't told apart. Wavenumbers are with the slab held still, so by the reduced mass the stretch of a bond to one of its atoms is too low, by up to about half where that atom is much the lighter. The layer is held still too, so the stretch of a heavy atom's bond to one of its light atoms can be several times too low. The layer's copies are spectators, and whatever the equation names is added to them. Every structure has that same count, which stay whole on the slab but are arranged anew, and its energy is taken against the layer alone, as its own search arranged it, which needn't be the lowest way. What is added can squeeze the spectators into the rest of a small cell, which can cost more than on a wide face at this coverage. Only a metal atom that is added, bare or in a complex, may bond to spectators, and not if one of its ligands is their like. Any other bond to one counts as another species, and so as another step. Whether such a layer would form, or last at a process's temperature, isn't tested here.", "the_layer_alone_in_rev-vdW-DF2": {"copies_by_their_bonds": {"C to 1 Ru (×5)": 4}}, "known_errors": ["Against 9 binding energies of H, O and small molecules on Ru, Rh and Ir, derived from measurements, the mean absolute error was 0.33 eV (29% of the mean size) in rev-vdW-DF2, 0.49 (43%) in r²SCAN+rVV10, 0.33 (29%) in optB88-vdW and 0.29 (25%) in RPBE. In rev-vdW-DF2, all of them were too strong. RPBE's error is mostly that of NH₃ and two alkanes, which it binds too weakly or not at all. In rev-vdW-DF2, 7 differences between them of over 0.2 eV (0.61 on average) were 25% off, and 100% had the right sign. So rev-vdW-DF2 missed our pass mark (0.2 eV and 25%, with differences under 50% off and 85% right in sign). Trends between faces are barely tested. No measured case had a halogen, a precursor or a large ligand, or was on Mo or a compound.", "That check is of clean faces. Among spectators only two values were checked, water's binding among O on Ru and CO's barrier to burning among O on Rh (with 0.44 of a layer, against the measured 0.5), and the mean absolute error was 0.18 eV (20% of the mean size) in rev-vdW-DF2, 0.33 (37%) in r²SCAN+rVV10, 0.18 (21%) in optB88-vdW and 0.27 (30%) in RPBE. These are too few for a pass.", "A lower arrangement may exist. A fragment that is no step's reactant has seldom had such a start.", "Of 161 random states and tops on covered faces, a search twice as long from another seed found one lower by over 0.1 eV for 29 (18%), by 1.12 eV at most, and only a higher one for 25. It found one for 1 of the 2 that had none.", "In 14 random cases with no spin in the narrower cells, VASP's r²SCAN+rVV10 gave the saddles' heights over their two ends within 0.008 eV of this program's on average (1.0% of their mean size), and 0.04 eV at worst."], "search": "The learned potential PET-MAD relaxed 56 starts, and then 32 changes to the lowest. Another learned potential relaxed the lowest again. DFT relaxed 4 of the proposed structures.", "reaction": "0.5 H2(g) → H*", "its_energy_eV": {"covered": {"rev-vdW-DF2": -0.74, "r²SCAN+rVV10": -0.87, "optB88-vdW": -0.67, "RPBE": -0.53, "range": "0.34 eV, 48% of their mean size (0.20 eV without RPBE)", "signs": "agree"}, "clean": {"rev-vdW-DF2": -0.62, "r²SCAN+rVV10": -0.73, "optB88-vdW": -0.56, "RPBE": -0.47}}, "rise_from_the_clean_face_eV": {"rev-vdW-DF2": -0.12, "r²SCAN+rVV10": -0.14, "optB88-vdW": -0.11, "RPBE": -0.06, "range": "0.08 eV, 74% of their mean size (0.03 eV without RPBE)", "signs": "agree"}, "in_rev-vdW-DF2": {"bonded": "H to 3 Ru", "bonded_on_the_clean_face": "H to 3 Ru", "bonds_to_the_slab_Å": {"H1–Ru(s)": [1.91, 1.91, 1.91]}, "bader_charge_e": -0.28, "work_function_eV": {"the_layer_alone": 3.75, "with_it": 3.73}, "wavenumbers_cm-1": "759 771 1103", "to_the_nearest_spectators_Å": ["H1–H(l) 3.07", "H1–H(l) 3.08", "H1–H(l) 3.10"], "structure_Å": "H1 0.00 0.00 1.00; Ru(s) -1.35 0.78 -0.10; Ru(s) 0.00 -1.56 -0.10; Ru(s) 1.35 0.79 -0.10; H(l) -2.67 0.36 2.48; H(l) 1.02 -2.50 2.48; H(l) 1.69 2.13 2.50"}, "notes": ["Some of the clean face's values are from a cell of another width."], "run_times": ["a search for a fragment's layers with the learned potential PET-MAD (180 atoms): 3,117 s on 16 vCPUs (AMD EPYC).", "anneals by molecular dynamics, and relaxations with a learned potential, and not DFT (140 atoms): 104 s on one shared H100.", "relaxations with a learned potential, and not DFT, 2 runs (140 to 141 atoms): 2 to 3 s each on one shared H100.", "rev-vdW-DF2 relaxation of a slab in our DFT code, 8 runs (140 to 141 atoms): 231 to 715 s each on 16 vCPUs (AMD EPYC).", "rev-vdW-DF2 single point on a slab in our DFT code, with a search for lower electronic states, 4 runs (140 to 141 atoms): 69 to 1,116 s each on 16 vCPUs (AMD EPYC, Intel Xeon).", "a search for a fragment's poses with the learned potential PET-MAD (101 atoms): 45 s on 16 vCPUs (AMD EPYC).", "a search for a fragment's poses among spectators with the learned potential PET-MAD (141 atoms): 725 s on 16 vCPUs (Intel Xeon).", "r²SCAN+rVV10 single point on a slab in our DFT code, with a search for lower electronic states, 2 runs (140 to 141 atoms): 522 to 532 s each on 16 vCPUs (AMD EPYC, Intel Xeon).", "optB88-vdW single point on a slab in our DFT code, with a search for lower electronic states, 2 runs (140 to 141 atoms): 159 to 216 s each on 16 vCPUs (Intel Xeon).", "RPBE single point on a slab in our DFT code, with a search for lower electronic states, 2 runs (140 to 141 atoms): 75 to 242 s each on 16 vCPUs (AMD EPYC, Intel Xeon).", "rev-vdW-DF2 force constants of an adsorbate by finite differences in our DFT code (141 atoms): 241 s on 16 vCPUs (AMD EPYC)."]}